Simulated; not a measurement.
{"formula": "TiIrAl", "space_group": "P6_3/mmc", "property": "orbital make-up of the electronic states", "method": {"name": "r²SCAN, with Löwdin's projections of the states", "program": "our DFT code", "known_error": "In our tests on 61 crystals, our DFT code and VASP agreed within 0.05 eV on a centre and 1 point on a share nine times in ten, but another choice of orbitals often changes a share by 10 to 60% of itself, and typically moves a centre by 0.1 eV, or by 0.3 for an early metal's d and 0.7 for a metal's p."}, "notes": ["Our DFT code projects the states on free atoms' orbitals, made orthogonal by Löwdin's method, and our own script averages over energy, so counts and shares are approximate.", "A shell's centre is the mean energy of the middle 80% of its filled states, over all its element's atoms, and its marks are the means around their 10% and 90% points. Its count includes its share of the bonds, so a formally empty shell has one too.", "Energies are from the Fermi level, and states are counted down to −12 eV, or −17 for Ti 3d and Al 3p. A shell may have gaps between its marks, so its centre is a mean and needn't be a level. Weight in a distant band can pull a mark far out, and the centre too.", "Densities of states are of both spins, and are converged to about 5%, except beside narrow peaks and in dips. Those at the Fermi level are averaged over about 0.1 eV, so beside a steep edge they take in its tail.", "The rest of the states lies in shells that aren't named, such as most elements' outer s, or in no orbital, as between the atoms. Most metals' empty p shells aren't projected on, so their neighbours' counts and shares take in part of that weight.", "These states are calculated without spin–orbit coupling, which would split Ir 5d."], "caution": "The crystal's structure or ground state is in some doubt; see the notes after the results.", "structure": {"cell": {"a": 4.38, "c": 5.36}, "sites": [["Ti", "2a", 0, 0, 0], ["Ir", "2c", "1/3", "2/3", 0.25], ["Al", "2d", "1/3", "2/3", 0.75]], "relaxed_in": "r²SCAN", "starting_structure": "a calculated one from the Alexandria database"}, "values": {"filled_shells": {"Ti 3d": {"electrons_per_atom": 2.8, "centre_eV": -2.18, "lower_mark_eV": -5.2, "upper_mark_eV": -0.4}, "Ir 5d": {"electrons_per_atom": 8.2, "centre_eV": -3.2, "lower_mark_eV": -5.0, "upper_mark_eV": -1.3}, "Al 3p": {"electrons_per_atom": 2.3, "centre_eV": -3.7, "lower_mark_eV": -6.8, "upper_mark_eV": -0.7}}, "states_at_the_fermi_level_per_eV_per_atom": 0.47, "mean_states_per_eV_per_atom_in_ranges_from_the_fermi_level": {"−1.5 to 0 eV": 0.64, "−0.3 to 0 eV": 0.46, "0 to 0.3 eV": 0.59, "0 to 1.5 eV": 0.79}, "shares_at_the_fermi_level_percent": {"Ti 3d": 49, "Ir 5d": 25, "Al 3p": 14, "the rest": 13}, "states_at_the_fermi_level_per_eV_per_atom_of_its_element": {"Ti 3d": 0.69, "Ir 5d": 0.35, "Al 3p": 0.2}}, "ground_state": {"method": "r²SCAN", "program": "our DFT code", "energy_above_hull_meV_per_atom": 106, "magnetic_order": "ferromagnetic", "kind_of_order_is_decided_in_this_method": false}, "notes_on_the_results": {"notes": ["Within 1.5 eV of the Fermi level the density of states, per eV and atom and averaged over about 0.1 eV, is highest (1.03) at +1.40 eV. Within 1.5 eV of the Fermi level it is lowest (0.44) at −0.05 eV.", "The remaining notes are on the crystal's structure and ground state.", "Another structure of this formula, one from OQMD in space group P-62m, lies 89 meV per atom below the crystal.", "The magnetic order is undecided, since the lowest states are too close to rank with confidence. DFT often gives a metal weak moments that the real one lacks, so this one's may not be real."]}, "run_times": {"this_property": ["Our DFT code, r²SCAN single point with density of states, 2 runs (6 atoms, 3,468-point k-mesh for the density of states, spin-polarised): 19 s (567 k-points) and 29 s (1,960 k-points) on 16 vCPUs (Intel Xeon)."]}}